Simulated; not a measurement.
{"formula": "Ag5SbS4", "space_group": "Cmc2_1", "property": "an insulator's optical gap, which is its quasiparticle gap less the exciton's binding", "method": {"name": "G₀W₀ with the Wannier–Mott model, starting from the crystal as relaxed in r²SCAN", "program": "dft", "as_run": ["Optical gap by G₀W₀, with the Wannier–Mott model in place of the Bethe–Salpeter equation, in the DFT code, from r²SCAN's states on its structure from r²SCAN. Spin–orbit coupling, phonons and the ions' screening are left out."], "by_quantity": ["optical gap: G₀W₀ and the Wannier–Mott model, for the lowest exciton, which may be dark or indirect; with the binding by the Wannier–Mott model"], "in_general": "The lowest singlet exciton's binding energy is taken off G₀W₀'s gap from r²SCAN. Spin–orbit coupling, phonons and the ions' screening are left out. The result missed 45 measured optical gaps above 3 eV by 0.4 eV on average, against HSE06's 0.8. It averaged 0.3 eV too low above 5 eV. Those tests extrapolated the basis, where this calculation takes the DFT code's correction for it, and their errors needn't hold where compact d or f levels form a band edge. The DFT code calculates the quasiparticle levels and solves the equation. Our own scripts extrapolate both in k-points, apply the DFT code's correction for the incomplete basis, subtract the binding from the gap, and use the Wannier–Mott formula for an exciton that is too wide.", "caveats": ["No parameter was fitted to measurement, but r²SCAN is G₀W₀'s usual start here because it came nearest to measured gaps in tests, which may have included this crystal."]}, "notes": ["Optical gap by G₀W₀, with the Wannier–Mott model in place of the Bethe–Salpeter equation, in the DFT code, from r²SCAN's states on its structure from r²SCAN. Spin–orbit coupling, phonons and the ions' screening are left out."], "caution": "Some of these results are doubtful; see the notes after them.", "values": {"optical_gap_by_G₀W₀_and_the_Wannier–Mott_model_in_eV": "1.57 (with the binding by the Wannier–Mott model)", "energy_of_the_lowest_direct_exciton_by_G₀W₀_and_the_Wannier–Mott_model_in_eV": 1.57, "excess_of_the_least_direct_gap_over_the_band_gap_by_G₀W₀_before_the_exciton_in_eV": 0, "binding_energy_of_the_exciton_that_the_optical_gap_counts_in_eV": "0.04 (by the Wannier–Mott model)", "band_gap_by_G₀W₀_before_the_exciton_in_eV": 1.61, "is_found_to_have_a_dark_or_weak_lowest_exciton_with_no_bright_line_within_0.4_eV_(counted_as_no_if_its_brightness_isn't_calculated)": false}, "structure": {"cell": {"a": 7.79, "b": 12.387, "c": 8.811}, "sites": [["Ag", "4a", 0, 0.1426, 0], ["Ag", "8b", 0.1927, 0.0592, 0.3485], ["Ag", "8b", 0.1845, 0.3776, 0.161], ["Sb", "4a", 0, 0.3267, 0.5645], ["S", "4a", 0, 0.0254, 0.6522], ["S", "4a", 0, 0.4843, 0.9713], ["S", "8b", 0.2318, 0.2659, 0.3974]], "relaxed_in": "r²SCAN", "starting_structure": "a measured one from the Crystallography Open Database"}, "notes_on_the_results": {"notes": ["Band gap by G₀W₀: 1.61 eV, direct, at Γ.", "The bands' curvature at r²SCAN's least direct gap suggests an exciton with a radius of 23 Å, too wide for the equation's k-meshes, so the equation wasn't tried. The Wannier–Mott model stands in, with r²SCAN's masses and an electronic permittivity of 8.74 by perturbation theory. It gives a binding energy of 0.04 eV. The exciton's brightness isn't calculated.", "Optical gap: 1.57 eV, with a numerical error of about 0.25 eV. That error's share from the basis isn't measured for this crystal, but is taken as 40% of G₀W₀'s correction for it, and at least 0.25 eV.", "The compact d levels of Ag converge very slowly with the basis in GW, so where they form a band edge, the gap rests on the DFT code's correction for that basis, and may be off by a few tenths of an eV. Spin–orbit coupling narrows r²SCAN's gap by 0.03 eV, which isn't included."], "on_the_method": {"caveats": ["The bands' curvature at r²SCAN's least direct gap suggests an exciton with a radius of 23 Å, too wide for the equation's k-meshes, so the equation wasn't tried. The Wannier–Mott model stands in, with r²SCAN's masses and an electronic permittivity of 8.74 by perturbation theory. It gives a binding energy of 0.04 eV.", "The compact d levels of Ag converge very slowly with the basis in GW, so where they form a band edge, the gap rests on the DFT code's correction for that basis, and may be off by a few tenths of an eV."], "uncertainty_of_the_calculation": {"optical gap": "0.25 eV"}}}, "run_times": {"this_calculation": ["G₀W₀@r²SCAN quasiparticle energies with their ground state, 2 runs (20 atoms, 1,099 bands, 100 eV screening cutoff): 37 s (8 k-points) and 1.8 min (16 k-points) on 16 vCPUs.", "G₀W₀@r²SCAN quasiparticle energies without the basis correction, with their ground state (20 atoms, 16 k-points, 1,099 bands, 100 eV screening cutoff): 2.6 min on 16 vCPUs (Intel Xeon).", "G₀W₀@r²SCAN quasiparticle energies with the basis correction, with their ground state (20 atoms, 16 k-points, 693 bands, 101 eV screening cutoff): 2.4 min on 16 vCPUs (Intel Xeon).", "r²SCAN single point with band energies, 2 runs (20 atoms, 36 k-points): 21 s (bands at 4 k-points) and 23 s (bands at 1 k-point) on 4 vCPUs (Intel Xeon).", "r²SCAN single point with band energies (20 atoms, 96 k-points, bands at 53 k-points): 25 s on 16 vCPUs (AMD EPYC).", "r²SCAN DFPT permittivity and Born charges with their ground state (20 atoms, 128 k-points, 768-point k-mesh for the field's response in a reduced basis): 8.8 min on 32 vCPUs (AMD EPYC).", "r²SCAN+SOC single point with band energies (20 atoms, 36 k-points, with a search for the band edges over many further k-points): 61 s on 16 vCPUs (AMD EPYC).", "Together these used 7.1 vCPU-hours."]}}